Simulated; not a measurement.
{"formula": "BiCoRuO6", "space_group": "P312", "property": "plasma frequency and Fermi velocity", "method": {"name": "r²SCAN+U (U = 2.3 eV on Co)", "program": "The DFT code and BoltzTraP2 26.3.1", "known_error": "In our tests on 28 metals, its plasma frequencies missed the measured ones by 13% in the median and were mostly too high, most of all in the magnets Fe and FeSn, at 1.7 and 2.6 times the measured."}, "notes": ["BoltzTraP2 interpolated the bands from 252 irreducible k-points. The sums over the Fermi surface are at 300 K, without spin–orbit coupling. The plasma frequency is Drude's, unscreened. All electrons are taken to have one mean free path λ, which isn't calculated. Correlations that make electrons heavier are left out.", "These figures depend on the U, and this method can leave a real Mott insulator metallic.", "These are the figures of the magnetic order that is given, and can change much with that order.", "The remaining notes are on the crystal's structure and ground state.", "The magnetic orders were compared without spin–orbit coupling, which is strong on Ru, and can change which is lowest.", "r²SCAN+U can choose the wrong magnetic order, or give one to a crystal that really has none."], "caution": "The crystal's structure or ground state is in some doubt; see the notes after the results.", "structure": {"cell": {"a": 5.029, "c": 4.772}, "sites": [["Bi", "1a", 0, 0, 0], ["Co", "1d", "1/3", "2/3", 0.5], ["Ru", "1f", "2/3", "1/3", 0.5], ["O", "6l", 0.0054, 0.3737, 0.2796]], "relaxed_in": "r²SCAN+U (U = 2.3 eV on Co)", "starting_structure": "a calculated one from the Alexandria database"}, "values": {"plasma_frequency_eV": 1.62, "rms_fermi_velocity_1e5_m_per_s": 2.28, "resistivity_times_mean_free_path_1e-16_ohm_m2": 56.8, "lowest_plasma_frequency_eV": 1.61, "highest_plasma_frequency_eV": 1.66, "resistivity_times_mean_free_path_along_best_axis_1e-16_ohm_m2": 56.8, "resistivity_times_mean_free_path_along_worst_axis_1e-16_ohm_m2": 56.8, "spin_polarisation_of_current_percent": 43}, "ground_state": {"method": "r²SCAN+U", "program": "dft", "energy_above_hull_meV_per_atom": 9, "magnetic_order": "ferromagnetic"}, "notes_on_the_results": {"notes": ["The plasma frequency is 1.61 eV in the ab plane and 1.66 along c, with a root mean square of 1.62.", "The mean plasma frequency is 1.37 eV for the majority spin and 0.87 eV for the minority spin, which add in squares. In these sums the two spins have 0.21 and 0.02 states per eV and atom, with root-mean-square velocities of 2.01 and 4.41 × 10⁵ m/s. With one relaxation time, the current's spin polarisation is 43%, in favour of the majority spin.", "The remaining notes are on the crystal's structure and ground state.", "The crystal comes out as a metal with its U, which suits insulators: a U favours moments, and an order of charges or orbitals that would open a gap can be missed."]}, "run_times": {"this_property": ["r²SCAN+U single point with band energies, 3 runs (9 atoms, 1,100 k-points, spin-polarised): from 17 s (bands at 100 k-points) to 29 s (bands at 320 k-points) on 16 vCPUs (AMD EPYC), summing to 65 s.", "BoltzTraP2, band interpolation and Boltzmann transport, 2 runs (9 atoms): 5 s (5 bands, 100 irreducible k-points) and 5 s (6 bands, 252 irreducible k-points) on 4 vCPUs (AMD EPYC).", "Together these used 18 vCPU-minutes."]}}